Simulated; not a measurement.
{"formula": "K2PbNi(NO2)6", "space_group": "Fm-3", "property": "infrared spectrum", "method": {"name": "r²SCAN+U (U = 2.4 eV on Ni), from the harmonic vibrations at Γ and the Born charges, with those charges from Berry phases, and with the electronic permittivity in HSE06", "program": "dft", "known_error": "In our tests of r²SCAN on 200 measured infrared and Raman lines of 41 crystals, half of the frequencies were within 1.6% and nine in ten within 7%, soft ones worst, but no intensity was compared with a measurement; none of those tests was on a magnet."}, "notes": ["In our tests HSE06's electronic permittivity was 5% below the measured one in MnO, and 7 to 25% below PBEsol+U's in four oxides.", "Only a few kinds of bond are examined in naming a mode's motion, so it may also stretch others.", "The lines are at their harmonic, transverse frequencies. Stability away from Γ wasn't calculated. Intensities are areas, averaged over directions and for a mole of the formula as it's written. A relative one has the largest as 100, and is null where symmetry forbids the line. Only the main shares of the kinetic energy are given.", "The values leave out spin–orbit coupling.", "The remaining notes are on the crystal's structure and ground state.", "In our tests on oxides of divalent Mn or Ni, the gap in r²SCAN with a U was mostly too narrow, by up to 1.8 eV.", "r²SCAN+U can choose the wrong magnetic order, or give one to a crystal that really has none."], "caution": "The crystal's structure or ground state is in some doubt; see the notes after the results.", "structure": {"cell": {"a": 10.564}, "sites": [["K", "8c", 0.25, 0.25, 0.25], ["Pb", "4a", 0, 0, 0], ["Ni", "4b", 0.5, 0.5, 0.5], ["N", "24e", 0.303, 0, 0], ["O", "48h", 0, 0.1009, 0.2422]], "relaxed_in": "r²SCAN+U (U = 2.4 eV on Ni)", "starting_structure": "a measured one from the Crystallography Open Database"}, "values": {"infrared_active_lines": 10, "strongest_line_cm-1": 1341, "its_intensity_km_per_mol": 4638, "total_intensity_km_per_mol": 6358, "highest_polar_longitudinal_frequency_cm-1": 1379, "lines": [{"frequency_cm-1": 71, "symmetry": "Tg", "relative_intensity": null, "raman_active": true, "kinetic_energy": "K 99%"}, {"frequency_cm-1": 72, "symmetry": "Tu", "relative_intensity": 4, "raman_active": false, "kinetic_energy": "K 83%"}, {"frequency_cm-1": 83, "symmetry": "Eu", "relative_intensity": null, "raman_active": false, "kinetic_energy": "O 100%", "motion": "turns NO₂ groups"}, {"frequency_cm-1": 86, "symmetry": "Tg", "relative_intensity": null, "raman_active": true, "kinetic_energy": "O 77%, N 23%", "motion": "shifts NO₂ groups"}, {"frequency_cm-1": 101, "symmetry": "Tu", "relative_intensity": 11, "raman_active": false, "kinetic_energy": "Pb 51%, O 26%"}, {"frequency_cm-1": 108, "symmetry": "Tg", "relative_intensity": null, "raman_active": true, "kinetic_energy": "O 97%", "motion": "turns NO₂ groups"}, {"frequency_cm-1": 125, "symmetry": "Tu", "relative_intensity": 0, "raman_active": false, "kinetic_energy": "O 78%, N 19%", "motion": "shifts NO₂ groups"}, {"frequency_cm-1": 159, "symmetry": "Tg", "relative_intensity": null, "raman_active": true, "kinetic_energy": "O 81%, N 19%", "motion": "shifts NO₂ groups"}, {"frequency_cm-1": 164, "symmetry": "Tu", "relative_intensity": 0, "raman_active": false, "kinetic_energy": "O 65%, Ni 27%"}, {"frequency_cm-1": 174, "symmetry": "Au", "relative_intensity": null, "raman_active": false, "kinetic_energy": "O 100%", "motion": "turns NO₂ groups"}, {"frequency_cm-1": 221, "symmetry": "Eg", "relative_intensity": null, "raman_active": true, "kinetic_energy": "O 73%, N 27%", "motion": "shifts NO₂ groups"}, {"frequency_cm-1": 234, "symmetry": "Tu", "relative_intensity": 8, "raman_active": false, "kinetic_energy": "O 72%, N 18%"}, {"frequency_cm-1": 248, "symmetry": "Tg", "relative_intensity": null, "raman_active": true, "kinetic_energy": "O 86%", "motion": "turns NO₂ groups"}, {"frequency_cm-1": 282, "symmetry": "Ag", "relative_intensity": null, "raman_active": true, "kinetic_energy": "O 73%, N 27%", "motion": "shifts NO₂ groups"}, {"frequency_cm-1": 290, "symmetry": "Tu", "relative_intensity": 7, "raman_active": false, "kinetic_energy": "O 46%, Ni 42%"}, {"frequency_cm-1": 399, "symmetry": "Tg", "relative_intensity": null, "raman_active": true, "kinetic_energy": "N 80%, O 20%", "motion": "turns NO₂ groups"}, {"frequency_cm-1": 422, "symmetry": "Tu", "relative_intensity": 0, "raman_active": false, "kinetic_energy": "N 79%, O 17%", "motion": "turns NO₂ groups"}, {"frequency_cm-1": 839, "symmetry": "Tu", "relative_intensity": 6, "raman_active": false, "kinetic_energy": "O 79%, N 21%", "motion": "bends NO₂ groups"}, {"frequency_cm-1": 840, "symmetry": "Eg", "relative_intensity": null, "raman_active": true, "kinetic_energy": "O 79%, N 21%", "motion": "bends NO₂ groups"}, {"frequency_cm-1": 853, "symmetry": "Ag", "relative_intensity": null, "raman_active": true, "kinetic_energy": "O 81%, N 19%", "motion": "bends NO₂ groups"}, {"frequency_cm-1": 1341, "symmetry": "Tu", "relative_intensity": 100, "raman_active": false, "kinetic_energy": "N 63%, O 37%", "motion": "stretches N–O antisymmetrically"}, {"frequency_cm-1": 1362, "symmetry": "Tg", "relative_intensity": null, "raman_active": true, "kinetic_energy": "N 63%, O 37%", "motion": "stretches N–O antisymmetrically"}, {"frequency_cm-1": 1366, "symmetry": "Eg", "relative_intensity": null, "raman_active": true, "kinetic_energy": "N 53%, O 47%", "motion": "stretches N–O symmetrically"}, {"frequency_cm-1": 1371, "symmetry": "Tu", "relative_intensity": 2, "raman_active": false, "kinetic_energy": "N 54%, O 46%", "motion": "stretches N–O symmetrically"}, {"frequency_cm-1": 1398, "symmetry": "Ag", "relative_intensity": null, "raman_active": true, "kinetic_energy": "N 55%, O 45%", "motion": "stretches N–O symmetrically"}]}, "ground_state": {"method": "r²SCAN+U", "program": "dft", "energy_above_hull_meV_per_atom": 112, "magnetic_order": "ferromagnetic", "kind_of_order_is_decided_in_this_method": false}, "notes_on_the_results": {"notes": ["By symmetry, the optical modes are 3Ag + 3Eg + 7Tg, seen in Raman spectra alone; 10Tu, seen in infrared spectra alone; and Au + Eu, seen in neither.", "The Born charges, as means over directions and each element's atoms, are 1.30 for K, 3.15 for Pb, 1.50 for Ni, 0.95 for N and −1.08 for O. A line's dipole needn't follow from the mean Born charges, since their principal values run from −0.01 to 2.30 for N and from −1.73 to −0.28 for O. A flat surface's strongest phonon polariton, at which the permittivity is −1, lies at 1365 cm⁻¹.", "The remaining notes are on the crystal's structure and ground state.", "The magnetic order is undecided, since the lowest states are too close to rank with confidence. The spins lie 7.5 Å or more apart and hardly couple, so they would be paramagnetic at all but the lowest temperatures.", "The gap depends on the order: in r²SCAN+U and on the same k-points, another state, with opposed spins and no net moment, has a gap that is 0.23 eV wider."]}, "run_times": {"this_property": ["r²SCAN+U finite-difference Γ-point phonons with their ground state (22 atoms, 4×4×4 k-mesh, spin-polarised): 4.5 min on 16 vCPUs (Intel Xeon).", "r²SCAN+U single point with Berry-phase polarisation, 5 runs (22 atoms, 4×4×4 k-mesh, spin-polarised): 21 to 50 s each on 4 vCPUs (Intel Xeon), summing to 3.7 min.", "r²SCAN+U single point with Berry-phase polarisation, 6 runs (22 atoms, 4×4×4 k-mesh, spin-polarised): 18 to 33 s each on 16 vCPUs (Intel Xeon), summing to 2.5 min.", "HSE06 single point (22 atoms, 16 k-points, spin-polarised): 19 s on 16 vCPUs (Intel Xeon).", "HSE06 DFPT permittivity and Born charges with their ground state (22 atoms, 16 k-points, further k-points of its own for the field's response, spin-polarised): 3.9 min on 32 vCPUs (Intel Xeon).", "Together these used 4.3 vCPU-hours."]}}